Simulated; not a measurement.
{"formula": "CuSbS2", "space_group": "Pnma", "property": "point defect", "of": {"defect": "Tb on Sb's site"}, "method": {"name": "r²SCAN+rVV10 supercell at one k-point, searched from several starting structures in PBEsol, corrected for its size, and set against HSE06's band edges, with the 4f electrons of Tb held in the core, as many as Tb³⁺ has", "program": "VASP 6.6.1, with our DFT code for the band edges and the permittivity, and pydefect 0.10.1 for the correction", "known_error": "This sort of defect wasn't checked systematically, but donors' levels deeper than 0.1 eV were 0.4 eV from measured ones on average, and anion vacancies' 0.6 eV; any level at which the 4f shell of Tb gains or loses an electron is missing, and so is any charge that needs one; formation energies were 0.5 eV off for Schottky and Frenkel pairs, nearly all in halides, and a like calculation of neutral oxygen vacancies was 0.8 eV off."}, "notes": ["Charges from +2 to −2 were calculated, in a supercell of 64 atoms whose images lie 9.7 Å apart. There, at one mean-value k-point, away from Γ, VASP relaxed 15 defect structures with PBEsol, and then, with r²SCAN+rVV10, the best at each charge that the defect held. A relaxation stops, often at its first step in the second functional, once it is predicted to gain under 4 meV more in the first or 8 meV in the second, and that gain is counted. One that runs out of steps may have up to 50 meV left. The size correction (after Kumagai and Oba) uses a static permittivity of 15 to 38 by axis.", "The 4f electrons of Tb are held in the core, so any band edge, level or trapping that they would bring is left out.", "An electron that might trap itself beside it wasn't sought. Only the nearest neighbours are listed, so longer bonds may be left out.", "The remaining notes are on the crystal's structure and ground state.", "r²SCAN+rVV10 puts Cu's and Ag's filled d levels too high, so such a compound's gap is typically 0.6 to 1.1 eV too narrow, and can close."], "caution": "Some of these results are doubtful; see the notes after them.", "structure": {"cell": {"a": 6.045, "b": 3.772, "c": 14.41}, "sites": [["Cu", "4c", 0.2458, 0.25, 0.1736], ["Sb", "4c", 0.2738, 0.25, 0.9364], ["S", "4c", 0.1216, 0.25, 0.3224], ["S", "4c", 0.378, 0.25, 0.5986]], "relaxed_in": "r²SCAN+rVV10", "starting_structure": "a measured one from the Crystallography Open Database"}, "values": {"host_band_gap_eV": 1.62, "stable_charges": [0], "transition_levels": [], "formation_energy_with_fermi_level_at_valence_band_top_eV": {"0": 0.96}, "formation_energy_with_fermi_level_in_mid_gap_eV": 0.96, "growth_for_these_energies": {"favours_the_defect": "most", "chemical_potentials_from_elements_at_0_K_eV": {"Tb": -5.32, "Sb": 0.0}, "in_equilibrium_with": ["elemental Sb", "solid Cu₉Sb₄S₁₂ (structure by analogy)", "solid Tb₂S₃ from the Materials Project"]}}, "ground_state": {"method": "r²SCAN+rVV10", "program": "our DFT code", "energy_above_hull_meV_per_atom": 2, "magnetic_order": "none"}, "notes_on_the_results": {"notes": ["Aligned by the mean electrostatic potential, HSE06's valence-band top lies 0.56 eV below r²SCAN+rVV10's, and its conduction-band bottom 0.08 eV above r²SCAN+rVV10's, whose gap is 0.98 eV with the supercell's settings. These values leave out spin–orbit coupling, which hardly changes the ground state's gap. Unless it is said below, a deep level stays put while those edges move, so its depth changes by that edge's shift.", "The defect is neutral at every Fermi level, with no level in the gap.", "At a charge of 0, it has 5 S at 2.61 to 2.83 Å and 1 Cu at 3.11 Å, where Sb had 3 S at 2.44 to 2.58 Å, and lies 0.3 Å off the site.", "These energies put the crystal 2 meV per atom above its competing phases of other formulas, which is within the functional's error, so it is taken as level with them, which narrows the chemical potentials' range or fixes them.", "With the Fermi level at the valence-band top, the formation energy is 1.96 eV at a charge of +2. By these runs that charge is never stable, and in a larger cell the defect may not keep it.", "The remaining notes are on the crystal's structure and ground state.", "Learned potentials relaxed some other structures of this formula and put them higher, and DFT didn't calculate them, so one may still be lower."]}, "run_times": {"this_property": ["Our DFT code, r²SCAN single point, 2 runs (16 atoms): 13 s (30 k-points) and 25 s (120 k-points) on 4 vCPUs (Intel Xeon).", "Our DFT code, r²SCAN single point with band energies (16 atoms, 30 k-points, bands at 56 k-points): 8 s on 16 vCPUs (AMD EPYC).", "Our DFT code, r²SCAN single point with band energies, 5 runs (16 atoms): from 12 s (30 k-points, bands at 15 k-points) to 23 s (30 k-points, bands at 29 k-points) on 4 vCPUs, summing to 89 s.", "Our DFT code, HSE06 single point with band energies (16 atoms, 64 k-points, bands at 4 k-points): 4.4 min on 16 vCPUs (AMD EPYC).", "Our DFT code, r²SCAN DFPT Γ-point phonons, permittivity and Born charges with their ground state (16 atoms, 80 k-points, further k-points of its own for the field's response): 1.9 min on 16 vCPUs (AMD EPYC).", "pydefect, finite-size charge corrections, 14 runs: 2 to 3 s each on 4 vCPUs (AMD EPYC), summing to 40 s.", "Its runs, timed or not, include those on the perfect crystal, and any on an element, but not those behind its hull of competing phases."]}}